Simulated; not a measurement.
{"formula": "Mn2Pt4Cu3", "space_group": "C2/m", "property": "Bader charges", "method": {"name": "r²SCAN, with Bader's analysis of the density", "program": "our DFT code", "known_error": "In our tests on over 100 crystals, our DFT code's and VASP's mean charges of an element differed by 0.01 e in the median, and by about 0.3 e at most, in perchlorates, where our DFT code's match a calculation with all the electrons."}, "notes": ["Sites are numbered by element in the order of the structure's list, and are given only where an element's atoms differ by 0.05 e or more.", "A Bader charge is not an oxidation state: in a salt it's usually smaller, and in an alloy it also counts how the atoms share the space.", "Our own script averages the atoms' charges, and gives any maximum of the density on a bond between two like atoms of a non-metal or metalloid to those atoms.", "Electrons between the atoms, as in an electride, count as an atom's unless the density has a maximum there.", "The values leave out spin–orbit coupling.", "The remaining notes are on the crystal's structure and ground state.", "r²SCAN can give a metal moments that are too large, or that the real one lacks, and can choose the wrong order."], "structure": {"cell": {"a": 8.367, "b": 3.87, "c": 8.061, "beta": 107.08}, "sites": [["Mn", "4i", 0.3286, 0, 0.7763], ["Pt", "4i", 0.011, 0, 0.3374], ["Pt", "4i", 0.3353, 0, 0.1126], ["Cu", "2a", 0, 0, 0], ["Cu", "4i", 0.3383, 0, 0.4485]], "relaxed_in": "r²SCAN", "starting_structure": "a calculated one from the Alexandria database"}, "values": {"mean_charges_e": {"Mn": 1.02, "Pt": -0.67, "Cu": 0.22}, "charges_of_unlike_sites_e": {"Cu1": 0.27, "Cu2": 0.19}, "mean_basin_volumes_Å3": {"Mn": 10.0, "Pt": 17.9, "Cu": 11.0}}, "ground_state": {"method": "r²SCAN", "program": "our DFT code", "energy_above_hull_meV_per_atom": 33, "magnetic_order": "antiferromagnetic"}, "run_times": {"this_property": ["Our DFT code, r²SCAN single point with Bader charges (18 atoms, 405 k-points, spin-polarised): 75 s on 16 vCPUs (AMD EPYC)."]}}